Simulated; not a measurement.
{"formula": "Sr8GaRh3O16", "space_group": "I-42m", "property": "magnetic moments under pressure", "method": {"name": "r²SCAN, from cells of slightly less and more volume with the shape and atoms relaxed, at 0 K", "program": "dft", "known_error": "In our tests of r²SCAN on three strongly magnetic metals, the net moment's fall with pressure was within 12% of the measured one in two of them, but three times too small in YFe₂, and in 29 crystals whose d ln m/d ln V was 1 or more, another meta-GGA found no magnetic order in half, and typically differed by a factor of two in the rest."}, "notes": ["The remaining notes are on the crystal's structure and ground state.", "Without a U, r²SCAN can turn an insulating oxide or halide with moments into a metal.", "r²SCAN can give a metal moments that are too large, or that the real one lacks, and can choose the wrong order."], "caution": "Some of these results are doubtful; see the notes after them.", "values": {"log_moment_slope_with_log_volume": 0.1, "hydrostatic_bulk_modulus_GPa": 130}, "structure": {"cell": {"a": 5.486, "c": 25.354}, "sites": [["Sr", "4e", 0, 0, 0.1744], ["Sr", "4e", 0, 0, 0.3242], ["Sr", "8h", 0, 0.5, 0.0709], ["Ga", "2a", 0, 0, 0], ["Rh", "2b", 0, 0, 0.5], ["Rh", "4d", 0, 0.5, 0.25], ["O", "4e", 0, 0, 0.0778], ["O", "4e", 0, 0, 0.421], ["O", "8h", 0, 0.5, 0.1691], ["O", "8i", 0.2052, 0.2052, 0.2498], ["O", "8i", 0.2485, 0.2485, 0.5]], "relaxed_in": "r²SCAN", "starting_structure": "a guess, made by putting other elements into another crystal's structure, and relaxing or resizing it with learned potentials"}, "ground_state": {"method": "r²SCAN", "program": "dft", "energy_above_hull_meV_per_atom": 0, "magnetic_order": "antiferromagnetic", "kind_of_order_is_decided_in_this_method": false}, "notes_on_the_results": {"notes": ["With 2% less and more volume (steps of 0.02 in ln V), and the shape and atoms relaxed, in the same magnetic order, the pressure changes by +2.72 and −2.46 GPa, which is a bulk modulus of 130 GPa. Each 1% of volume changes a by 0.35% and c by 0.29%.", "The integral of the spin density's size, which is 0.15 μB per atom, changes by −0.15% when squeezed and by +0.26% when stretched, so d ln m/d ln V is 0.10.", "Its elastic constants didn't settle whether the structure is mechanically stable, and these results are for it with its symmetry kept.", "The remaining notes are on the crystal's structure and ground state.", "The magnetic order is undecided, since the lowest states are too close to rank with confidence.", "In its magnetic order, a distortion strains the crystal by up to 0.3% and shifts atoms by up to 0.01 Å, which is averaged out in the structure that is given.", "The ground state leaves out spin–orbit coupling, which is strong on Rh, and can change or remove the moments, and with them the order and any gap."]}, "run_times": {"this_property": ["r²SCAN relaxation in a fixed cell, 8 runs (56 atoms, 128 k-points, spin-polarised): from 4.1 min (4 steps) to 6.8 min (7 steps) on 16 vCPUs (AMD EPYC), summing to 45 min."]}}